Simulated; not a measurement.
{"formula": "Cu2AlBSe4", "space_group": "I-4", "property": "point defect", "of": {"defect": "V on Cu's site", "site": ["Cu", "2a", 0, 0, 0]}, "method": {"name": "HSE06 supercell at one k-point, with the atoms held where r²SCAN left them after a search in PBEsol, and corrected for its size", "program": "VASP 6.6.1, with our DFT code for the band gap and the permittivities, and pydefect 0.10.1 for the correction", "known_error": "Twelve levels of V to Ni in five semiconductors, none an oxide or halide, lay 0.2 eV too near the valence band on average and up to 0.75."}, "notes": ["Only the nearest neighbours are listed, so longer bonds may be left out.", "The remaining notes are on the crystal's structure and ground state.", "r²SCAN puts Cu's and Ag's filled d levels too high, so such a compound's gap is typically 0.6 to 1.1 eV too narrow, and can close."], "caution": "Some of these results are doubtful; see the notes after them.", "structure": {"cell": {"a": 5.424, "c": 10.442}, "sites": [["Cu", "2a", 0, 0, 0], ["Cu", "2c", 0, 0.5, 0.25], ["Al", "2b", 0, 0, 0.5], ["B", "2d", 0, 0.5, 0.75], ["Se", "8g", 0.222, 0.2754, 0.8645]], "relaxed_in": "r²SCAN", "starting_structure": "a calculated one from the Open Quantum Materials Database"}, "values": {"host_band_gap_eV": 2.64, "stable_charges": [1, 0, -1, -2], "transition_levels": [{"charges": "+1/0", "above_valence_band_eV": 1.64, "below_conduction_band_eV": 1.0}, {"charges": "0/-1", "above_valence_band_eV": 1.97, "below_conduction_band_eV": 0.66}, {"charges": "-1/-2", "above_valence_band_eV": 2.44, "below_conduction_band_eV": 0.19}]}, "ground_state": {"method": "r²SCAN", "program": "our DFT code", "energy_above_hull_meV_per_atom": 35, "magnetic_order": "none"}, "notes_on_the_results": {"notes": ["Charges from +4 to −4 were calculated, in a supercell of 48 atoms whose images lie 10.0 Å apart. There, at one mean-value k-point, away from Γ, VASP relaxed 47 defect structures with PBEsol, and then, with r²SCAN, the best at each charge that the defect held. A relaxation stops, often at its first step in the second functional, once it is predicted to gain under 4 meV more in the first or 8 meV in the second, and that gain is counted. One that runs out of steps may have up to 50 meV left. The size correction (after Kumagai and Oba) uses a static permittivity of 9.5. Of two sites it is on the one that is lowest at a charge of +4, by 0.04 eV in PBEsol. Its other charges were started only there, and on another site its levels may differ.", "VASP then ran HSE06 on seven of the defect's structures and on the perfect cell, with the atoms held. Those are the states that were stable in r²SCAN or might become so, with any other spin that lay lowest in PBEsol but that neither of the two could hold, and the hybrid hasn't tested any other charge. The valence-band top is the perfect cell's highest level, moved by r²SCAN's step from its k-point to the true top, and the gap of 2.6 eV is HSE06's by our DFT code.", "As the Fermi level rises through the gap, the defect's charge goes from +1 to 0, then −1, then −2. (+1/0) lies 1.64 eV above the valence-band top and 1.00 eV below the conduction-band bottom. (0/−1) lies 1.97 eV above the valence-band top and 0.66 eV below the conduction-band bottom. (−1/−2) lies 2.44 eV above the valence-band top and 0.19 eV below the conduction-band bottom.", "Counting from the valence-band top, the study from r²SCAN's energies, in the same gap, has (+2/+1) at 0.33 eV; (+1/0) at 1.64 eV; (0/−1) at 1.79 eV; (−1/−2) at 2.33 eV.", "At a charge of +1, with three unpaired electrons and 93% of the atoms' spin on one V, it has 4 Se at 2.48 to 2.53 Å, where Cu had 4 Se at 2.38 Å. At a charge of 0, with four unpaired electrons and 91% of the atoms' spin on one V, it has 4 Se at 2.46 to 2.54 Å, where Cu had 4 Se at 2.38 Å. At a charge of −1, with three unpaired electrons and 94% of the atoms' spin on one V, it has 4 Se at 2.50 to 2.61 Å, 1 Cu at 2.60 Å and 1 Al at 2.91 Å, where Cu had 4 Se at 2.38 Å, and lies 0.4 Å off the site, and one Cu atom has moved 1.0 Å towards the defect's site. At a charge of −2, with four unpaired electrons and 88% of the atoms' spin on one V, it has 4 Se at 2.49 to 2.68 Å, 1 Cu at 2.61 Å and 2 Al at 2.89 to 2.98 Å, where Cu had 4 Se at 2.38 Å, and lies 0.6 Å off the site, and one Cu atom has moved 0.8 Å towards the defect's site.", "In HSE06 some of the charge is in a band at a charge of +4, so that state is left out.", "Where V has a partly filled d or f shell, its levels are less sure, since its structures and spins come from semilocal functionals, and a hybrid too can misplace such a shell. That near the conduction-band bottom, and at so high a charge, (−1/−2) may not lie in the gap at all, given the error of the correction for the cell's size.", "HSE06 often makes so wide a gap too narrow, by a few tenths of an eV or, in the widest, by over 2 eV, so levels may lie further from one edge or both than is given, and one just inside the true gap may be missed."]}, "run_times": {"this_property": ["Our DFT code, r²SCAN single point (8 atoms, 75 k-points): 7 s on 4 vCPUs (AMD EPYC).", "Our DFT code, HSE06 single point with band energies (8 atoms, 75 k-points, bands at 3 k-points): 53 s on 16 vCPUs (AMD EPYC).", "Our DFT code, r²SCAN single point with band energies (8 atoms, 128 k-points, bands at 4 k-points): 8 s on 4 vCPUs (AMD EPYC).", "Our DFT code, r²SCAN DFPT Γ-point phonons, permittivity and Born charges with their ground state (8 atoms, 5×5×5 k-mesh, further k-points of its own for the field's response): 35 s on 16 vCPUs (AMD EPYC).", "pydefect, finite-size charge corrections, 59 runs: 1 to 3 s each on 4 vCPUs (AMD EPYC), summing to 2.1 min.", "Its runs, timed or not, include those on the perfect crystal, and the semilocal search for the defect's structures."]}}